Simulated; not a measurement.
{"formula": "BaGaTaO5", "space_group": "C2/c", "property": "band gap under pressure", "method": {"name": "r²SCAN, from cells of slightly less and more volume with the shape and atoms relaxed, at 0 K", "program": "dft", "known_error": "In our tests of r²SCAN on nine mostly stiff crystals without moments, the gap's dE/d ln V was on average 1.0 eV from the measured one and its dE/dP 7 meV per GPa, though a soft crystal's error per GPa can be many times that."}, "notes": ["The slopes leave out spin–orbit coupling, which can change them.", "The remaining notes are on the crystal's structure and ground state.", "In a wide-gap oxide of Ti, V, Nb, Ta, Mo or W, the gap in r²SCAN is typically 0 to 15% below the measured edge of absorption, by our tests."], "caution": "Some of these results are doubtful; see the notes after them.", "structure": {"cell": {"a": 7.081, "b": 9.457, "c": 7.555, "beta": 113.88}, "sites": [["Ba", "4e", 0, 0.3316, 0.25], ["Ga", "4e", 0, 0.6895, 0.25], ["Ta", "4a", 0, 0, 0], ["O", "4e", 0, 0.0544, 0.25], ["O", "8f", 0.0888, 0.1967, 0.599], ["O", "8f", 0.2074, 0.4324, 0.9063]], "relaxed_in": "r²SCAN", "starting_structure": "a calculated one from the Alexandria database"}, "values": {"gap_slope_with_pressure_meV_per_GPa": null, "gap_slope_with_log_volume_eV": null, "least_direct_gap_slope_with_log_volume_eV": -3.57, "hydrostatic_bulk_modulus_GPa": 118}, "ground_state": {"method": "r²SCAN", "program": "dft", "energy_above_hull_meV_per_atom": 19, "band_gap_eV": 3.96, "band_gap_with_spin_orbit_eV": 3.93, "magnetic_order": "none"}, "notes_on_the_results": {"notes": ["With 2% less and more volume (steps of 0.02 in ln V), and the shape and atoms relaxed, the pressure changes by +2.41 and −2.32 GPa, which is a bulk modulus of 118 GPa. Each 1% of volume changes a by 0.63%, b by 0.25% and c by 0.37%, and the angles too.", "The r²SCAN gap changes by +73 meV when squeezed and by −83 meV when stretched. Those make no single slope. The squeezed side alone gives a dE/d ln V of −3.67 eV and the stretched side −4.14, and neither counts as a result.", "The least direct gap changes by +68 meV when squeezed and by −75 meV when stretched, so its dE/d ln V is −3.57 eV and its dE/dP is 30.2 meV per GPa.", "In this method a strain lowers the structure's energy, so it is mechanically unstable, and these results are for it with its symmetry kept."]}, "run_times": {"this_property": ["r²SCAN relaxation in a fixed cell, 7 runs (16 atoms, 180 k-points): from 14 s (1 step) to 36 s (5 steps) on 16 vCPUs (AMD EPYC), summing to 2.5 min.", "r²SCAN single point with band energies, 3 runs (16 atoms, 45 k-points, bands at 58 k-points): 9 to 12 s each on 16 vCPUs (AMD EPYC), summing to 30 s.", "Together these used 48 vCPU-minutes."]}}